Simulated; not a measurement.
{"formula": "Sr8Mg", "space_group": "I4/mmm", "property": "magnetic ground state among collinear orders", "method": {"name": "r²SCAN", "program": "dft", "known_error": "On metals with no moment on V to Ni or in an f shell in our tests, it told rightly whether a magnet has a net moment or is an antiferromagnet in 4 of 7, gave moments to 7 of 18 that have no magnetic order, and made weak magnets' moments several times too large. Its competing phases and elements may have used any of our builds. Put on one zero, their energies agreed within 0.13 meV per atom in nine of ten, but about one magnetic run in fifty ended in another state."}, "notes": ["The moments are spins alone, and a site's is that within a sphere whose radius is about 0.4 of its atom's shortest bond.", "A label such as Sr2 counts that element's sites, in the structure's order."], "caution": "Some of these results are doubtful; see the notes after them.", "structure": {"cell": {"a": 14.264, "c": 4.58}, "sites": [["Sr", "8h", 0.3475, 0.3475, 0], ["Sr", "8i", 0.3352, 0, 0], ["Mg", "2a", 0, 0, 0]], "relaxed_in": "r²SCAN", "starting_structure": "a calculated one from the Alexandria database"}, "values": {"magnetic_order": "antiferromagnetic", "kind_of_order_is_decided_in_this_method": true, "net_moment_μB_per_formula_unit": 0.0}, "ground_state": {"method": "r²SCAN", "program": "dft", "energy_above_hull_meV_per_atom": 37}, "notes_on_the_results": {"notes": ["By their coarse meshes of k-points, the list's energies can be several meV off.", "Spins are opposed in all of the Sr2–Sr2 pairs at 4.04 Å and in none at 4.58 Å. Only some starts reach its moments, and DFT often gives such a metal moments that the real one lacks, so this one's may not be real.", "This is the lowest state found from eight collinear starts. The list's distances and energies, per magnetic atom, are from rougher runs with fewer k-points, on the structure relaxed from parallel spins. With the two compared states relaxed and with the full k-points, this state lies 37 meV per magnetic atom below the state without moments. The list leaves out further states, from −11.3 up. The atoms that count as magnetic here are half of the Sr."]}}